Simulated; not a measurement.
{"formula": "AgCu2AsTe4", "space_group": "I-42m", "property": "Bader charges", "method": {"name": "r²SCAN+rVV10, with Bader's analysis of the density", "program": "our DFT code", "known_error": "In our tests on over 100 crystals, our DFT code's and VASP's mean charges of an element differed by 0.01 e in the median, and by about 0.3 e at most, in perchlorates, where our DFT code's match a calculation with all the electrons."}, "notes": ["A Bader charge is not an oxidation state: in a salt it's usually smaller, and in an alloy it also counts how the atoms share the space.", "Our own script averages the atoms' charges, and gives any maximum of the density on a bond between two like atoms of a non-metal or metalloid to those atoms.", "Electrons between the atoms, as in an electride, count as an atom's unless the density has a maximum there.", "The values leave out spin–orbit coupling.", "The remaining notes are on the crystal's structure and ground state.", "r²SCAN+rVV10 puts Cu's and Ag's filled d levels too high, so such a compound's gap is typically 0.6 to 1.1 eV too narrow, and can close."], "values": {"mean_charges_e": {"Ag": 0.11, "Cu": 0.2, "As": 0.03, "Te": -0.14}, "mean_basin_volumes_Å3": {"Ag": 24.5, "Cu": 16.7, "As": 24.4, "Te": 34.5}}, "structure": {"cell": {"a": 6.131, "c": 11.72}, "sites": [["Ag", "2a", 0, 0, 0], ["Cu", "4d", 0, 0.5, 0.25], ["As", "2b", 0, 0, 0.5], ["Te", "8i", 0.243, 0.243, 0.3622]], "relaxed_in": "r²SCAN+rVV10", "starting_structure": "a calculated one from the Alexandria database"}, "ground_state": {"method": "r²SCAN+rVV10", "program": "our DFT code", "energy_above_hull_meV_per_atom": 30, "magnetic_order": "none"}, "run_times": {"this_property": ["Our DFT code, r²SCAN+rVV10 single point with Bader charges (8 atoms, 432 k-points): 23 s on 4 vCPUs (AMD EPYC)."]}}